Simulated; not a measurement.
{"formula": "Sc12C5S", "space_group": "C2/m", "property": "magnetic moments under pressure", "method": {"name": "r²SCAN, from cells of slightly less and more volume with the shape and atoms relaxed, at 0 K", "program": "dft", "known_error": "In our tests of r²SCAN on three strongly magnetic metals, the net moment's fall with pressure was within 12% of the measured one in two of them, but three times too small in YFe₂, and in 29 crystals whose d ln m/d ln V was 1 or more, another meta-GGA found no magnetic order in half, and typically differed by a factor of two in the rest."}, "caution": "The crystal's structure or ground state is in some doubt; see the notes after the results.", "values": {"log_moment_slope_with_log_volume": 0.69, "hydrostatic_bulk_modulus_GPa": 81.7}, "structure": {"cell": {"a": 5.848, "b": 10.13, "c": 11.281, "beta": 99.97}, "sites": [["Sc", "4i", 0.0962, 0, 0.3808], ["Sc", "4i", 0.2957, 0, 0.8909], ["Sc", "8j", 0.1422, 0.318, 0.3808], ["Sc", "8j", 0.2026, 0.1673, 0.1094], ["C", "2a", 0, 0, 0], ["C", "4g", 0, 0.3335, 0], ["C", "4h", 0, 0.1667, 0.5], ["S", "2d", 0, 0.5, 0.5]], "relaxed_in": "r²SCAN", "starting_structure": "a calculated one from the Alexandria database"}, "ground_state": {"method": "r²SCAN", "program": "dft", "energy_above_hull_meV_per_atom": 29, "magnetic_order": "ferrimagnetic", "kind_of_order_is_decided_in_this_method": false}, "notes_on_the_results": {"notes": ["With 2% less and more volume (steps of 0.02 in ln V), and the shape and atoms relaxed, in the same magnetic order, the pressure changes by +1.71 and −1.56 GPa, which is a bulk modulus of 81.7 GPa. Each 1% of volume changes a by 0.28%, b by 0.28% and c by 0.44%, and the angles too.", "The integral of the spin density's size, which is 0.29 μB per atom, changes by −1.33% when squeezed and by +1.45% when stretched, so d ln m/d ln V is 0.69. The net moment changes by −0.005 and +0.001 μB per formula unit.", "The remaining notes are on the crystal's structure and ground state.", "The magnetic order is undecided, since a rougher run with opposed spins, which are slight within the atomic spheres, ended near or below parallel spins and wasn't followed up. DFT often gives a metal weak moments that the real one lacks, so this one's may not be real."]}, "run_times": {"this_property": ["r²SCAN relaxation in a fixed cell, 7 runs (18 atoms, 300 k-points, spin-polarised): from 70 s (2 steps) to 2.6 min (3 steps) on 16 vCPUs, summing to 14 min."]}}